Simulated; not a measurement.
{"formula": "SrS", "space_group": "Fm-3m", "property": "point defect", "of": {"defect": "O on S's site"}, "method": {"name": "DD-RSH-CAM supercell at one k-point, with the atoms held where r²SCAN+rVV10 left them after a search in PBEsol, and corrected for its size", "program": "VASP 6.6.1, with our DFT code for the band gap and the permittivities, and pydefect 0.10.1 for the correction", "known_error": "This sort of defect wasn't checked systematically, but donors' levels deeper than 0.1 eV were 0.4 eV from measured ones on average, and anion vacancies' 0.2 eV."}, "notes": ["Charges from +2 to −2 were calculated, in a supercell of 54 atoms whose images lie 12.8 Å apart. There, at one mean-value k-point, away from Γ, VASP relaxed 18 defect structures with PBEsol, and then, with r²SCAN+rVV10, the best at each charge that the defect held. A relaxation stops, often at its first step in the second functional, once it is predicted to gain under 4 meV more in the first or 8 meV in the second, and that gain is counted. One that runs out of steps may have up to 50 meV left. The size correction (after Kumagai and Oba) uses a static permittivity of 10.2.", "VASP then ran DD-RSH-CAM on four of the defect's structures and on the perfect cell, with the atoms held. Those are the states that were stable in r²SCAN or might become so, and the hybrid hasn't tested any other charge. The valence-band top is the perfect cell's highest level, moved by r²SCAN's step from its k-point to the true top, and the gap of 4.3 eV is DD-RSH-CAM's by our DFT code. DD-RSH-CAM's share of exact exchange falls from 100% at short range to 23% at long range, which is the inverse of the crystal's electronic permittivity, and is half way between at 0.4 Å.", "The remaining notes are on the crystal's structure and ground state.", "The gap in r²SCAN+rVV10 is typically 20 to 30% too narrow, by our tests."], "caution": "Some of these results are doubtful; see the notes after them.", "structure": {"cell": {"a": 6.016}, "sites": [["Sr", "4a", 0, 0, 0], ["S", "4b", 0.5, 0.5, 0.5]], "relaxed_in": "r²SCAN+rVV10", "starting_structure": "a measured one from the Crystallography Open Database"}, "values": {"host_band_gap_eV": 4.27, "stable_charges": [2, 0], "transition_levels": [{"charges": "+2/0", "above_valence_band_eV": 0.9, "below_conduction_band_eV": 3.37}]}, "ground_state": {"method": "r²SCAN+rVV10", "program": "our DFT code", "energy_above_hull_meV_per_atom": 0, "magnetic_order": "none"}, "notes_on_the_results": {"notes": ["As the Fermi level rises through the gap, the defect's charge goes from +2 to 0. (+2/0) lies 0.90 eV above the valence-band top and 3.37 eV below the conduction-band bottom. It takes more than one electron at once (negative U), and there the charge +1 lies 0.15 eV higher. No negative state was found to be stable in the gap.", "Counting from the valence-band top, the study from r²SCAN+rVV10's energies, in HSE06's gap of 3.4 eV, has (+1/0) at 0.19 eV. That puts (+1/0) 3.26 eV below HSE06's conduction-band bottom. That study's energy at a charge of +1 isn't plain r²SCAN's, whose self-interaction tends to spread a carrier. The trapped hole's energy is taken from its orbital, as calculated in the same structure without that carrier.", "At a charge of 0, it has 6 Sr at 2.59 to 3.15 Å, where S had 6 Sr at 3.01 Å, and lies 0.3 Å off the site. At a charge of +2, it has 1 S at 1.70 Å and 2 Sr at 2.37 Å, where S had 6 Sr at 3.01 Å (of which 4 Sr are now 3.96 to 5.26 Å away), and lies 2.5 Å off the site.", "At a charge of +2, DD-RSH-CAM leaves a force of 1.2 eV/Å, net of any in the perfect cell, on an atom, so that state might gain up to some tenths of an eV by relaxing.", "At a charge of +2 it has moved so far that it is really an interstitial beside a vacancy. An electron that might trap itself beside it wasn't sought. Only the nearest neighbours are listed, so longer bonds may be left out."]}, "run_times": {"this_property": ["Our DFT code, r²SCAN DFPT permittivity and Born charges with their ground state (2 atoms, 6×6×6 k-mesh, further k-points of its own for the field's response): 5 s on 4 vCPUs (AMD EPYC).", "Our DFT code, RPA@r²SCAN dielectric matrix at one q-point with its ground state (2 atoms, 2×2×2 k-mesh, 489 empty bands, 150 eV screening cutoff): 3 s on 4 vCPUs (AMD EPYC).", "Our DFT code, DD-RSH-CAM single point (2 atoms, 6×6×6 k-mesh): 5 s on 16 vCPUs (AMD EPYC).", "Our DFT code, r²SCAN single point, 2 runs (2 atoms): 4 s (9×9×9 k-mesh) and 6 s (6×6×6 k-mesh) on 4 vCPUs (AMD EPYC).", "Our DFT code, r²SCAN single point with band energies, 3 runs (2 atoms): from 4 s (6×6×6 k-mesh, bands at 46 k-points) to 4 s (7×7×7 k-mesh, bands at 4 k-points) on 4 vCPUs (AMD EPYC), summing to 12 s.", "Our DFT code, HSE06 single point (2 atoms, 6×6×6 k-mesh): 4 s on 16 vCPUs (AMD EPYC).", "Our DFT code, r²SCAN DFPT Γ-point phonons, permittivity and Born charges with their ground state (2 atoms, 6×6×6 k-mesh, further k-points of its own for the field's response): 7 s on 4 vCPUs (AMD EPYC).", "pydefect, finite-size charge corrections, 26 runs: 2 to 4 s each on 4 vCPUs, summing to 66 s.", "Its runs, timed or not, include those on the perfect crystal, and the semilocal search for the defect's structures."]}}